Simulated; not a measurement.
{"formula": "Li2MnSnO4", "space_group": "I-4m2", "property": "band gap", "method": {"name": "HSE06, without phonons or spin–orbit coupling, but for the values that name the coupling", "program": "dft", "known_error": "In our tests on eight chalcogenides of divalent manganese, HSE06 missed the measured gap by 0.3 eV on average, and was about 1 eV too narrow in the one oxide."}, "notes": ["Whether the gap is direct is judged in the zone of the magnetic cell, which is twice as large as the crystal's primitive cell and folds its bands.", "That is with the moments along c, and is only an estimate, since a magnet's band edges may be other states in the two methods.", "The remaining notes are on the crystal's structure and ground state.", "r²SCAN+U can choose the wrong magnetic order, or give one to a crystal that really has none."], "caution": "The crystal's structure or ground state is in some doubt; see the notes after the results.", "structure": {"cell": {"a": 4.199, "c": 9.438}, "sites": [["Li", "2a", 0, 0, 0], ["Li", "2c", 0, 0.5, 0.25], ["Mn", "2b", 0, 0, 0.5], ["Sn", "2d", 0, 0.5, 0.75], ["O", "4e", 0, 0, 0.2549], ["O", "4f", 0, 0.5, 0.5357]], "relaxed_in": "r²SCAN+U (U = 1.7 eV on Mn)", "starting_structure": "a calculated one from the Materials Project"}, "values": {"band_gap_eV": 2.03, "gap_type": "indirect", "least_direct_gap_eV": 2.17, "band_gap_with_spin_orbit_eV": 2.03, "sizes_of_the_largest_moments_within_atomic_spheres_μB": {"Mn": 4.18}}, "ground_state": {"method": "r²SCAN+U", "program": "dft", "energy_above_hull_meV_per_atom": 25, "band_gap_eV": 1.16, "band_gap_with_spin_orbit_eV": 1.15, "magnetic_order": "antiferromagnetic"}, "notes_on_the_results": {"notes": ["Spin–orbit coupling doesn't change the gap in r²SCAN+U on this structure, and so is taken not to change HSE06's.", "The remaining notes are on the crystal's structure and ground state.", "Learned potentials relaxed some other structures of this formula and put them higher, and DFT didn't calculate them, so one may still be lower."]}, "run_times": {"this_property": ["HSE06 single point with band energies (16 atoms, 48 k-points, bands at 4 k-points, spin-polarised): 37 s on 16 vCPUs (Intel Xeon)."]}}